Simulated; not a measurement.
{"formula": "YMgRh", "space_group": "Pnma", "property": "phonon-limited electrical resistivity", "method": {"name": "Harmonic phonons and their coupling to the electrons by linear response in r²SCAN, without spin–orbit coupling, and then the Boltzmann equation, whose result our own script scales to the converged plasma energy", "program": "dft", "known_error": "In our tests it gave 0.35 to 1.6 times the measured resistivities of 37 compounds, and typically 0.85 times."}, "notes": ["The mesh of phonons stands for a supercell 11 Å wide. The electrons' smearing of 0.4 eV, with which the phonons were calculated, can hide a weak charge-density wave. For the sums over the Fermi surface, the phonons and their coupling were interpolated onto a much denser mesh.", "The resistivity that is given without an axis is the inverse of the conductivity's mean over directions, the mean free path is a mean too, and the plasma energy a root mean square.", "In our tests on 20 superconductors, λ in r²SCAN was typically 1.5 times the value inferred from experiment."], "caution": "Some of these results are doubtful; see the notes after them.", "values": {"resistivity_300K_microohm_cm": 25, "resistivity_by_axis_300K_microohm_cm": {"a": 25, "b": 21, "c": 31}, "resistivity_rise_300K_percent_per_K": 0.35, "resistivity_77K_microohm_cm": 4.6, "resistivity_of_8nm_wire_along_best_of_three_axes_300K_microohm_cm": 33, "current_weighted_mean_free_path_300K_nm": 8.1, "drude_lifetime_300K_fs": 14, "electronic_thermal_conductivity_by_wiedemann_franz_300K_W_per_m_K": 29, "plasma_energy_eV": 3.8, "plasma_energy_by_axis_eV": {"a": 3.8, "b": 4.2, "c": 3.5}, "root_mean_square_fermi_speed_1e6_m_per_s": 0.48, "states_of_both_spins_at_fermi_level_per_eV_per_atom": 0.5, "electron_phonon_coupling_lambda": 0.31, "transport_electron_phonon_coupling": 0.31, "phonon_energy_below_which_half_of_the_transport_coupling_lies_meV": 13, "phonon_energy_below_which_half_of_the_resistivity_at_77K_lies_meV": 12}, "structure": {"cell": {"a": 7.057, "b": 4.094, "c": 8.539}, "sites": [["Y", "4c", 0.0362, 0.25, 0.176], ["Mg", "4c", 0.1362, 0.25, 0.5574], ["Rh", "4c", 0.252, 0.25, 0.8689]], "relaxed_in": "r²SCAN", "starting_structure": "a calculated one from the Alexandria database"}, "ground_state": {"method": "r²SCAN", "program": "dft", "energy_above_hull_meV_per_atom": 0, "magnetic_order": "none"}, "notes_on_the_results": {"notes": ["In μΩ cm, the resistivity is 1207 times the transport coupling, λ_tr, over the square of the plasma energy in eV, times 0.97 for how fully 300 K excites the phonons, and times 0.99 for the rest: the current favours the states that scatter least, and the bands change within kT of the Fermi level. The rise with temperature and the value at 77 K are by Ziman's formula, which at 77 K lay 10 to 80% above the full Boltzmann equation in our tests.", "The wire is a square one along b, the best of three directions at right angles, whose walls scatter every electron diffusely. Wires in other directions may differ: in our two tests on cubic metals, they gave up to 7% more in NiAl, and about twice as much in ReO₃.", "The mean free path isn't scaled to the converged plasma energy, and its convergence with the mesh for the Fermi surface wasn't checked. With an eighth of the points on the mesh for the Fermi surface, the resistivity comes out within 1%, and the wire's differs by under 1%. The full mesh's density of states is within 3% of the converged one. The phonons' own mesh wasn't refined. At q = (0, 0, 0.5), q = (0, 0.5, 0), q = (0, 0.5, 0.5), q = (0.5, 0, 0), q = (0.5, 0.5, 0) and q = (0.5, 0.5, 0.5) in the reciprocal axes of the cell that is given, where a distortion would double the primitive cell, the phonons are merely interpolated, so an instability there could be missed.", "The remaining notes are on the crystal's structure and ground state.", "Learned potentials relaxed some other structures of this formula and put them higher, and DFT didn't calculate them, so one may still be lower."]}, "run_times": {"this_property": ["r²SCAN single point (12 atoms, 40 k-points): 11 s on 4 vCPUs (Intel Xeon).", "r²SCAN single point (12 atoms, 360 k-points): 10 s on 16 vCPUs (Intel Xeon).", "r²SCAN relaxation (12 atoms, 168 k-points, 2 steps): 8 s on 16 vCPUs (Intel Xeon).", "r²SCAN DFPT electron–phonon coupling with its ground state, Boltzmann resistivity and Eliashberg equations (12 atoms, 162 k-points, 6-point q-mesh, 3,072-point fine k- and q-mesh): 16 min on 60 vCPUs (AMD EPYC).", "Together these used 16 vCPU-hours."]}}